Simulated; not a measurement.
{"formula": "ZrCu5", "space_group": "F-43m", "property": "Bader charges", "method": {"name": "r²SCAN, with Bader's analysis of the density", "program": "our DFT code", "known_error": "In our tests on over 100 crystals, our DFT code's and VASP's mean charges of an element differed by 0.01 e in the median, and by about 0.3 e at most, in perchlorates, where our DFT code's match a calculation with all the electrons."}, "notes": ["Sites are numbered by element in the order of the structure's list, and are given only where an element's atoms differ by 0.05 e or more.", "A Bader charge is not an oxidation state: in a salt it's usually smaller, and in an alloy it also counts how the atoms share the space.", "Our own script averages the atoms' charges, and gives any maximum of the density on a bond between two like atoms of a non-metal or metalloid to those atoms.", "Electrons between the atoms, as in an electride, count as an atom's unless the density has a maximum there."], "structure": {"cell": {"a": 6.824}, "sites": [["Zr", "4a", 0, 0, 0], ["Cu", "4c", 0.25, 0.25, 0.25], ["Cu", "16e", 0.6241, 0.6241, 0.6241]], "relaxed_in": "r²SCAN", "starting_structure": "a calculated one from the Materials Project"}, "values": {"mean_charges_e": {"Zr": 1.66, "Cu": -0.33}, "charges_of_unlike_sites_e": {"Cu1": -0.22, "Cu2": -0.36}, "mean_basin_volumes_Å3": {"Zr": 13.6, "Cu": 13.2}}, "ground_state": {"method": "r²SCAN", "program": "our DFT code", "energy_above_hull_meV_per_atom": 1, "magnetic_order": "none"}, "run_times": {"this_property": ["Our DFT code, r²SCAN single point with Bader charges (6 atoms, 10×10×10 k-mesh): 7 s on 4 vCPUs (AMD EPYC)."]}}